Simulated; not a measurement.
{"film": "amorphous In–Ga–Zn oxide (In:Ga:Zn = 3:1:1)", "defect": "an added water molecule", "series": "Water molecules in amorphous In–Ga–Zn oxide (In:Ga:Zn = 3:1:1), from site to site", "method": "Plane-wave PAW DFT in our DFT code, at the one k-point (¼, ¼, ¼) and at the film's own fixed lattice. r²SCAN found the structures, with the middle of a smooth cutoff at 330 eV in the searches and then at 540 eV. HSE06, DD-PBE0 and HISS are single points at those structures, at 510 eV. DD-PBE0 has 1/ε∞ = 0.26 of exact exchange, by the film's calculated ε∞, and HISS is a double range-separated hybrid. An even number of electrons was relaxed without spin, and then tested for a lower magnetic state in r²SCAN, but not in the hybrids. \"HSE06, relaxed\" is no single point, but has each structure converged again in HSE06. At each charge DFT relaxed starting structures about the site. Where a first round of those gave a form of the wanted sort, with an even number of electrons, a learned potential proposed more. The lowest form of that sort was taken, which needn't be the lowest in the cell. Where hops were searched, it then settled, step by step, into any lower minimum that it reaches with its charge kept, either over less than 0.2 eV or, if that minimum is no hop away, by a way no higher than its lowest hop. The film wasn't annealed about it. Only the neutral molecule was searched, whole or split into two hydroxyls. For those, each H in turn was also tried on every O within 6 Å of the chosen one, so they needn't be neighbours. The first starts lay within about 3.5 Å of the chosen O, and were followed wherever they relaxed to. No dispersion correction was added, which would lower a molecule's energy in the film. Its turning and rattling are treated as harmonic vibrations, which is crude in a wide void. A formation energy counts from the free molecule at rest. The edges are from a 2×2×2 mesh through Γ. Electrons that spread over more than a quarter of the atoms are the band's, and give no value. Atoms' charges and spins, lengths and harmonic wavenumbers are r²SCAN's, the last with all but the defect's own atoms held. A free energy adds the ideal gases, those atoms' modes and an O₂'s spin states, less the chosen O's three modes for each O of the film that those atoms include or replace, and no other change in the film's vibrations or edges. To see whether the glass itself had relaxed, each of r²SCAN's forms was undone and relaxed, which can miss a gain. A form one hop away wasn't, and may include one. It's the end of a hop that was recorded, and others may end lower. In, Ga and Zn count as bonded to O, F or N within 2.65, 2.35 and 2.5 Å, and to Cl within 0.35 more. Two anions are bonded within 2.1 Å, or 2.3 with Cl. A metal's count of O leaves out an added O₂. Its bond to O is broken or made if it passes that length by 0.15 Å on both sides. Coordinates are in Å from the middle of the defect's anions, or from the O that has most of a lone hole, as are a form's distances to the chosen site and to other forms. The film's change leaves out any atom that is added or taken out, with its bonds.", "film's_making": "The film is modelled by 8 cubic, periodic and stoichiometric cells of 168 atoms, with no surface and no hydrogen of their own. A learned potential cooled each from a melt, at 10 K/ps from 1,900 to 700 K, at no pressure. r²SCAN relaxed the cells to zero pressure, though a cube keeps a shear stress of about 1 GPa, and aged them: it put a vacancy (neutral, and +2) or a proton at each O, or a hydride beside each metal atom, relaxed, undid that and relaxed again, and kept any form that was over 0.04 eV lower with no O–O or metal–metal bond. A wider search can still find lower ones. A sputtered or ALD film isn't made so, and its structure may differ.", "known_errors": "At 30 sites of ten such defects in three compositions, r²SCAN's search was repeated with up to twice the starts and other random shakes. Of their 55 forms, 51 kept their energy within 0.05 eV. The other four differed by 0.3 to 0.5 eV (20 to 35% of r²SCAN's mean gap), two each way, so a search can miss a lower form. In cells four times as large, relaxed again in r²SCAN at the lower cutoff and with no new search, 55 formation energies moved by 0.13 eV, and 39 levels by 0.12 (root mean squares; both about 9% of that gap). Those of charged added O, of two holes and of two trapped electrons moved by up to 0.5. At the same structures, 16 r²SCAN levels differed in VASP by 0.04 eV, and 47 formation energies by 0.08 (root mean squares; 3 and 6% of that gap).", "lab_check": "No energy or level of this defect in an amorphous film was compared with a measurement, so those and their trends with composition are unchecked. In crystals, the enthalpies of making Zn(OH)₂, GaOOH and In(OH)₃ from their metals' oxides and water vapour were compared with measured ones, at 298 K and with r²SCAN's harmonic modes. HSE06's were 20% off (0.14 eV for each H₂O; a root mean square), within our bar of 0.2 eV, DD-PBE0's 19%, HISS's 18% and r²SCAN's 6%. HSE06's changes between metals were off by 97% of the measured changes (0.2 eV), which misses our bar of 50%, mostly as it binds GaOOH's water too weakly. The other hybrids' were about as far off, and r²SCAN's by 25%.", "cell": {"atoms": "In42 Ga14 Zn14 O98", "side_Å": 12.91, "film's_density_g/cm³": 6.27}, "site": "cell 7, site 97, an O that was chosen beside its cell's widest void", "cell's_gap_eV": {"r²SCAN": 1.14, "HSE06": 2.19, "DD-PBE0": 2.97, "HISS": 3.07, "HSE06, relaxed": 2.24}, "charges": [{"charge": "0", "starting_structures": "171", "it_is": "a whole molecule", "its_anions": [{"atom": "O", "its_metals_(and_how_many_O_each_has)": "In at 2.33 Å (7 O), In at 2.59 Å (6 O)", "Bader_charge_e": -1.3}], "hydrogen": [{"nearest_O_Å": 1.021, "next_O_Å": 1.5, "between_those_O_Å": 2.51, "nearest_O's_metals": "In at 2.33 Å (7 O), In at 2.59 Å (6 O)", "other_H_Å": 1.594, "Bader_charge_e": 0.64}, {"nearest_O_Å": 1.0, "next_O_Å": 1.75, "between_those_O_Å": 2.74, "nearest_O's_metals": "In at 2.33 Å (7 O), In at 2.59 Å (6 O)", "other_H_Å": 1.594, "Bader_charge_e": 0.62}], "from_the_chosen_site_Å": 2.42, "film's_change": {"furthest_move": "Zn by 0.85 Å", "move_over_0.5_Å": "1 Zn, 1 In and 4 O", "bonds_broken": "4 In–O, 1 Ga–O and 2 Zn–O", "bonds_made": "1 In–O, 1 Ga–O and 2 Zn–O"}, "its_own_atoms'_wavenumbers_cm⁻¹": [3047, 2619, 1666, 1127, 914, 832, 389, 262, 212], "formation_energy_eV": {"r²SCAN": -0.8, "HSE06": -0.52, "DD-PBE0": -0.55, "HISS": -0.68, "HSE06, relaxed": -0.53}, "to_add_for_a_free_energy_eV": {"against": "0.01 bar of H₂O"}, "lowest_form_of_the_other_sort": {"it_is": "two hydroxyls", "its_anions": [{"atom": "O", "its_metals_(and_how_many_O_each_has)": "In at 2.15 Å (5 O), In at 2.25 Å (6 O), In at 2.35 Å (6 O)", "Bader_charge_e": -1.29}, {"atom": "O", "its_metals_(and_how_many_O_each_has)": "In at 2.21 Å (7 O), In at 2.33 Å (6 O)", "Bader_charge_e": -1.3}], "hydrogen": [{"nearest_O_Å": 0.982, "next_O_Å": 1.7, "between_those_O_Å": 2.66, "nearest_O's_metals": "In at 2.21 Å (7 O), In at 2.33 Å (6 O)", "other_H_Å": 2.057, "Bader_charge_e": 0.6}, {"nearest_O_Å": 1.012, "next_O_Å": 1.66, "between_those_O_Å": 2.67, "nearest_O's_metals": "In at 2.15 Å (5 O), In at 2.25 Å (6 O), In at 2.35 Å (6 O)", "other_H_Å": 2.057, "Bader_charge_e": 0.63}], "from_the_chosen_site_Å": 2.88, "film's_change": {"furthest_move": "In by 0.85 Å", "move_over_0.5_Å": "1 In, 1 Zn and 5 O", "bonds_broken": "4 In–O, 1 Ga–O and 2 Zn–O", "bonds_made": "1 In–O, 1 Ga–O and 2 Zn–O"}, "atoms_within_3.5_Å_xyz": "H 0.25 -0.05 0.23; O 0.79 -0.49 0.96; O -0.79 0.49 -0.96; H -1.63 0.42 -0.46; O -0.83 -2.35 -0.76; O 1.69 -1.11 -1.75; In -0.27 -1.19 -2.49; In -0.41 -0.37 2.74; In 1.28 -2.50 -0.17; O -2.84 0.36 0.73; O 1.07 2.56 -1.29; In 2.23 0.90 -1.91; In 2.39 0.89 1.72; In -2.67 -1.93 0.23; O 1.13 2.58 1.72; In -0.98 2.40 -2.05; O -1.50 -2.08 2.15; O 3.30 0.79 -0.12; Zn -2.37 2.13 1.38", "its_own_atoms'_wavenumbers_cm⁻¹": [3341, 2824, 1217, 1114, 1051, 810, 454, 397, 371, 336, 291, 219], "formation_energy_eV": {"r²SCAN": -0.78, "HSE06": -0.53, "DD-PBE0": -0.56, "HISS": -0.74, "HSE06, relaxed": -0.55}, "to_add_for_a_free_energy_eV": {"against": "0.01 bar of H₂O"}}}], "two_hydroxyls_over_the_whole_molecule_eV": {"r²SCAN": 0.01, "HSE06": 0.0, "DD-PBE0": -0.01, "HISS": -0.06, "HSE06, relaxed": -0.01}, "note_on_the_runs": "A run of rough relaxations has up to four, with the time of all and the steps of the longest.", "run_times": ["rough r²SCAN relaxations of a search, in our DFT code, 48 runs (168 to 171 atoms): 328 to 2,339 s each on 4 vCPUs (AMD EPYC, Intel Xeon).", "relaxations with a learned potential, and not DFT (171 atoms): 8 s on one shared H100.", "r²SCAN relaxation and single point, in our DFT code, 4 runs (168 to 171 atoms): 180 to 693 s each on 8 vCPUs (AMD EPYC, Intel Xeon).", "single points in HSE06, DD-PBE0, HISS, with the search for lower states, in our DFT code, 2 runs (171 atoms): 65 to 67 s each on one H100.", "HSE06 relaxation and single point, in our DFT code, 2 runs (171 atoms): 27 to 46 s each on one H100.", "r²SCAN force constants by finite differences, in our DFT code, 3 runs (168 to 171 atoms): 502 to 2,434 s each on 8 vCPUs (AMD EPYC, Intel Xeon).", "the molecule H₂O in each method, with its modes, in our DFT code (3 atoms): 463 s on 8 vCPUs (Intel Xeon).", "rough r²SCAN relaxations of a search, in our DFT code (168 atoms): 50 s on 8 vCPUs (AMD EPYC).", "r²SCAN relaxation and single point, in our DFT code (168 atoms): 13 s on one H200.", "single points in HSE06, DD-PBE0, HISS, with the search for lower states, in our DFT code (168 atoms): 40 s on one H200.", "HSE06 relaxation and single point, in our DFT code (168 atoms): 31 s on one H200.", "single points in r²SCAN, HSE06, DD-PBE0, HISS, with the search for lower states, in our DFT code (168 atoms): 127 s on one H200.", "single points in HSE06, with the search for lower states, in our DFT code (168 atoms): 43 s on one H200."]}